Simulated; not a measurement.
{"kind": "a ferroelectric domain wall in a random alloy", "material": "Zr₀.₉₁₁Si₀.₀₈₉O₂", "phase": "the polar orthorhombic phase (Pca2₁), with its long axis a, its polar and spacer layers of oxygen stacked along b, and its polar axis c. Its non-polar parent is taken as the cubic fluorite", "condition": "on its own relaxed lattice", "wall": "180° wall on (010), with the tetragonal pattern reversed and the polar layers in register, which is locally Pbca", "domains": "B is A under the operation (a,b,−c) about a cation's site of the cubic fluorite. The tetragonal pattern is the oxygen columns' alternating shift along a.", "route": "As the wall moves, the threefold oxygens pass through the cations' plane, into the next tetrahedron along c. A layer that is half switched shears towards the monoclinic phase, and isn't counted as a form of this wall.", "method": "Plane-wave PAW DFT at 0 K, with no applied field and no zero-point energy, in the DFT code, whose builds are named with the runs below. The main method is r²SCAN+rVV10, on whose forces the structures were relaxed. The periodic cell has 168 sites and two walls, and is 35 Å long. It holds one random arrangement (number 1), with the guests spread evenly over the planes, and its lattice is the single domain's, relaxed in the host's shape. The wall's energy is the mean of four walls, from two cells in which the domains have changed places, so that the alloy's local preference for either domain cancels. One wall was then put at four places, 5.1 Å apart, which climbing elastic bands join. The learned potential PET-MAD proposed starts and steps. It relaxed 6 shaken copies of each single domain, 11 of each place of the wall and several starting paths for each band, and DFT tried the lowest. A copy of a single domain in which a row had reversed wasn't counted, though in a rich alloy one can be lower. The values in r²SCAN, PBEsol, LDA and HSE06 are single points on the main method's structures, stretched as each one's lattice of the pure host is, which tend to agree better than separate relaxations would. In a rich alloy the pure host's stretch leaves the other methods under stress. The DFT code's energies are on a shifted 2×2×1 k-mesh, at a cutoff of 540 eV (510 in HSE06). Its search for lower electronic states was on for each of those points, which were closed shells, without spin.", "no_result": "Even the single domains lost their polarisation, and ended as a structure like the tetragonal one, in which most Zr have eight neighbours. DFT began from PET-MAD's relaxed structures, so it wasn't tested whether it would have kept the polar phase by itself. But these cells have no ferroelectric wall.", "run_times": ["r²SCAN+rVV10 relaxation of the unit cell, with starts or steps proposed by the learned potential PET-MAD, and its Berry phases (12 atoms): 42 s on 8 vCPUs (AMD EPYC).", "r²SCAN+rVV10 relaxations and elastic bands of a clean wall in the DFT code, with starts or steps proposed by the learned potential PET-MAD and a rough term for long-range fields (84 atoms): 971 s on 16 vCPUs (AMD EPYC).", "r²SCAN+rVV10 single points, with a search for lower electronic states, 2 runs (84 to 168 atoms): 196 to 1,271 s each on 16 vCPUs (AMD EPYC, Intel Xeon).", "r²SCAN+rVV10 relaxations of the alloy's two single domains, in the DFT code, with starts or steps proposed by the learned potential PET-MAD (168 atoms): 730 s on 16 vCPUs (AMD EPYC).", "r²SCAN+rVV10 relaxations of the alloy with the wall at one place, in the DFT code, with starts or steps proposed by the learned potential PET-MAD, 5 runs (168 atoms): 167 to 448 s each on 16 vCPUs (AMD EPYC, AMD EPYC 9R45, Intel Xeon).", "r²SCAN+rVV10 elastic bands of one step of the wall, in the DFT code, with starts or steps proposed by the learned potential PET-MAD, 3 runs (168 atoms): 2,515 to 4,756 s each on 16 vCPUs (AMD EPYC, Intel Xeon).", "r²SCAN relaxation of the unit cell, with starts or steps proposed by the learned potential PET-MAD, and its Berry phases (12 atoms): 49 s on 8 vCPUs (AMD EPYC).", "r²SCAN single points, with a search for lower electronic states (168 atoms): 1,113 s on 16 vCPUs (Intel Xeon).", "PBEsol relaxation of the unit cell, with starts or steps proposed by the learned potential PET-MAD, and its Berry phases (12 atoms): 51 s on 8 vCPUs (AMD EPYC).", "PBEsol single points, with a search for lower electronic states (168 atoms): 401 s on 16 vCPUs (Intel Xeon).", "LDA relaxation of the unit cell, with starts or steps proposed by the learned potential PET-MAD, and its Berry phases (12 atoms): 42 s on 8 vCPUs (AMD EPYC).", "LDA single points, with a search for lower electronic states (168 atoms): 262 s on 16 vCPUs (AMD EPYC).", "HSE06 relaxation of the unit cell, with starts or steps proposed by the learned potential PET-MAD (12 atoms): 51 s on 8 vCPUs (AMD EPYC).", "HSE06 single points, with a search for lower electronic states (168 atoms): 9,128 s on 16 vCPUs (Intel Xeon)."]}